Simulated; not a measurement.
{"step": "Nb(N(CH3)2)2* + H* → Nb(N(CH3)2)* + HN(CH3)2*", "face": "NbSi₂(10-12)", "about": "Part of a network of reactions for the thermal atomic layer deposition of NbSi2 on itself. The slab was cut from the crystal at rev-vdW-DF2's lattice (a = 4.810, c = 6.607 Å), and is 7.6 Å thick, with its lowest 52% of atoms held and Si outermost. In rev-vdW-DF2 it had the lowest surface energy, by only 1 to 3%, of 24 endings of 6 low-index faces that aren't polar, each in its smallest cell, at chemical potentials midway between those of the film's equilibria with its two neighbouring solids. In rev-vdW-DF2's tests of this slab with Cl, CO and an adatom, a finer k-mesh than the energies' moved an energy of adsorption by up to 0.006 eV (0.5%), a wider cell (where the site was the same) by 0.01 eV (1.0%), and more held layers by 0.03 eV (2.5%), where the percentages are of those energies' mean size.", "method": "Plane-wave PAW DFT in our DFT code. rev-vdW-DF2 made the structures and vibrations, from starts that learned potentials proposed, and r²SCAN+rVV10, optB88-vdW and RPBE are single points on those structures. optB88-vdW is close kin to rev-vdW-DF2, so their agreement shows little, and RPBE has no dispersion, so it binds large fragments too weakly. A star marks what is adsorbed. Each fragment is alone in its cell on a clean face, where a film that grows is crowded and rough. Energies are electronic, with no zero-point energy unless they say so. The slab is Nb27Si60, with its lowest 45 atoms held, in a cell of 1.53 nm² by 25 Å, with a dipole correction. Its k-mesh is 2×2 shifted for structures and 3×3 shifted for energies, which are extrapolated from a Gaussian smearing of 0.2 eV. Each energy had a search for lower electronic states. rev-vdW-DF2's also tested for a magnet, and the other methods have spin only where it found one. Wavenumbers are with the slab held still, so by the reduced mass the stretch of a bond to one of its atoms is too low, by up to about half where that atom is much the lighter. Reactants and products are each at their lowest found, and apart, from runs that aren't among those timed here. Atoms count as bonded within 1.22 times the sum of their covalent radii plus 0.1 Å, and hollows of different stacking aren't told apart.", "search": "The learned potential PET-MAD began 18 scans and 40 guesses with the bonds half made, and refined the lowest, which it also tried at 24 other places. Another learned potential climbed from 32 copies of the lowest tops. DFT tried 3 of the lowest paths, and a lower one may exist. Moves between sites and conformers are taken to be faster than the step. One calculator jumped between all these structures, which is the likely cause of any warning on its trajectory's energy.", "known_errors": ["Against 15 barriers of small molecules on Ru, Rh, Ir and NiAl, derived from measurements (three are those of functionals that match molecular beams, one of them RPBE), the mean absolute error was 0.41 eV (46% of the mean size) in rev-vdW-DF2, 0.50 (55%) in r²SCAN+rVV10, 0.35 (39%) in optB88-vdW and 0.16 (18%) in RPBE. On average rev-vdW-DF2 put the 7 from the gas 0.56 eV (77%) too low, the 5 splittings on the surface 0.29 eV (31%) too low and the 3 recombinations 0.28 eV (22%) too high. In rev-vdW-DF2, 29 differences between them of over 0.2 eV (0.87 on average) were 58% off, and 86% had the right sign. So rev-vdW-DF2 missed our pass mark (0.2 eV and 25%, with differences under 50% off and 85% right in sign). RPBE met it. Trends between faces are barely tested. No measured case had a halogen, a precursor or a large ligand, or was on Mo or a silicide.", "In all 26 whole reactions that were checked against tabulated enthalpies (of metal halides, carbonyls and RuO₄), all four methods put the way from the gaseous precursor to the film too far uphill, by a mean 1.6 to 1.9 eV a molecule (47% to 57% of the mean size). Their spread doesn't show this error, and how it's shared among the steps is unknown.", "A random 162 steps were searched again on PET-MAD alone, about three times as hard and from another seed. In rev-vdW-DF2 its top was over 0.1 eV lower (about 14% of a typical barrier) in 24, and that much higher in 11. Only 10 of the lower ones were converged saddles that lead to the products, and those were at most 0.5 eV lower.", "As a test of the program alone, VASP made r²SCAN+rVV10 single points on the same structures for 1099 steps of smaller fragments without spin. Its barriers differed from our DFT code's by a mean 0.004 eV (0.6% of their mean size), and by at most 0.03."], "outcome": "The top is a saddle that was converged on DFT's forces, with a negative curvature along its mode. DFT relaxations from its two sides gave the structures before and after it. Those could stop at 0.05 eV/Å, so either may be a shelf and no true minimum.", "top_above_the_reactants_eV": {"rev-vdW-DF2": 1.37, "r²SCAN+rVV10": 1.48, "optB88-vdW": 1.34, "RPBE": 1.05, "range": "0.43 eV, 33% of their mean size (0.14 eV without RPBE)"}, "reaction_energy_eV": {"rev-vdW-DF2": 0.41, "r²SCAN+rVV10": 0.44, "optB88-vdW": 0.44, "RPBE": -0.06, "range": "0.50 eV, 148% of their mean size (0.03 eV without RPBE)", "signs": "differ, but only by RPBE's"}, "rates": {"about": "By transition-state theory, at kT/h over the highest in free energy of the top and the two sides, with no tunnelling, diffusion or count of equivalent paths. Where two fragments meet, a constant is per site, and is to be multiplied by both coverages. The adsorbate's atoms vibrate harmonically on a rigid slab, with imaginary modes and those under 50 cm⁻¹ raised to that, which understates the entropy of what is loosely bound.", "°C": [200, 300, 400], "forward": {"rev-vdW-DF2_zero_point_change_to_the_top_eV": -0.12, "rev-vdW-DF2_prefactor_over_the_top_at_300_°C_per_s": "6.1e+14", "log10_rate_constant_per_s": {"rev-vdW-DF2": [1.3, 3.8, 5.5], "r²SCAN+rVV10": [0.2, 2.8, 4.7], "optB88-vdW": [1.7, 4.1, 5.8], "RPBE": [4.8, 6.6, 7.9], "range": [4.6, 3.8, 3.2], "range_without_RPBE": [1.5, 1.3, 1.1]}}, "backward": {"rev-vdW-DF2_zero_point_change_to_the_top_eV": -0.25, "rev-vdW-DF2_prefactor_over_the_top_at_300_°C_per_s": "6.7e+12", "log10_rate_constant_per_s": {"rev-vdW-DF2": [5.2, 6.6, 7.6], "r²SCAN+rVV10": [4.3, 5.8, 6.9], "optB88-vdW": [5.8, 7.1, 8.0], "RPBE": [3.6, 5.3, 6.5], "range": [2.2, 1.8, 1.5], "range_without_RPBE": [1.5, 1.3, 1.1]}}}, "in_rev-vdW-DF2": {"apart": {"Nb(N(CH3)2)2*": "Nb to 2 Nb and 5 Si; N to 1 Si (×2)", "H*": "H to 1 Nb and 1 Si", "Nb(N(CH3)2)*": "Nb to 2 Nb and 5 Si", "HN(CH3)2*": "N to 1 Si"}, "along_the_path": {"before": {"eV_against_the_top_on_the_structures_mesh": -0.88, "parting_Nb1–N6_Å": 2.32, "forming_N6–H20_Å": 3.42, "bonded": "Nb to 2 Nb and 5 Si; N to 1 Si; H to 1 Nb and 1 Si"}, "top": {"eV_against_the_top_on_the_structures_mesh": 0.0, "parting_Nb1–N6_Å": 3.66, "forming_N6–H20_Å": 1.57, "bonded": "Nb to 2 Nb and 5 Si; N to 1 Si; H to 1 Si"}, "after": {"eV_against_the_top_on_the_structures_mesh": -0.72, "parting_Nb1–N6_Å": 3.69, "forming_N6–H20_Å": 1.04, "bonded": "Nb to 2 Nb and 5 Si; N to 1 Si"}}, "at_the_top": {"bonds_to_the_slab_Å": {"Nb1–Si(s)": [2.57, 2.61, 2.66, 2.66, 2.77], "Nb1–Nb(s)": [3.21, 3.23], "N6–Si(s)": [1.86], "H20–Si(s)": [1.67]}, "own_bonds_Å": {"C2–N6": 1.47, "N6–C7": 1.46, "Nb1–N15": 2.0, "C11–N15": 1.46, "N15–C16": 1.45}, "bader_charge_e": -0.13, "bader_charges_e": {"Nb1": 1.13, "C2": 0.31, "N6": -1.27, "C7": 0.32, "C11": 0.31, "N15": -1.12, "C16": 0.35}, "work_function_eV": {"clean": 4.98, "with_it": 4.04}, "d_band_centre_of_the_bonded_atoms_when_clean_eV": 0.64, "largest_move_of_a_slab_atom_Å": 0.35, "wavenumbers_cm-1": "893i 32 44 58 76 83 97 113 132 157 169 180 184 208 252 260 266 301 310 389 493 527 681 895 918 1025 1033 1050 1057 1101 1103 1134 1134 1208 1210 1229 1381 1384 1404 1407 1409 1414 1426 1427 1429 1433 1449 1453 2864 2871 2890 2897 2910 2917 2941 2951 2955 2984 2997 3015", "structure_Å": "Nb1 0.00 0.00 0.95; C2 -3.60 1.93 2.57; H3 -4.11 2.71 3.16; H4 -3.23 1.15 3.26; H5 -4.32 1.47 1.88; N6 -2.50 2.53 1.81; C7 -1.54 3.23 2.68; H8 -1.04 2.53 3.37; H9 -2.07 3.99 3.27; H10 -0.78 3.73 2.06; C11 -0.59 -0.75 3.69; H12 -0.93 -0.06 4.49; H13 -0.26 -1.69 4.16; H14 -1.47 -0.99 3.06; N15 0.47 -0.15 2.89; C16 1.65 0.17 3.68; H17 2.06 -0.74 4.16; H18 2.42 0.62 3.06; H19 1.39 0.88 4.49; H20 -3.25 3.59 0.92; Si(s) -0.25 0.19 -1.64; Nb(s) -2.65 -0.75 -0.71; Nb(s) 0.52 2.72 -0.71; Si(s) 1.60 -1.37 -0.68; Si(s) -0.85 -2.46 -0.02; Si(s) 2.28 0.97 -0.01; Si(s) -1.89 1.62 0.31; Si(s) -3.27 4.62 -0.40"}}, "run_times": ["a search for a fragment's poses with the learned potential PET-MAD (106 atoms): 1,323 s on 16 vCPUs (Intel Xeon).", "a search for a step's saddles with the learned potential PET-MAD (107 atoms): 2,580 s on 16 vCPUs (Intel Xeon).", "rev-vdW-DF2 search for a saddle and its ends in our DFT code, with the learned potential PET-MAD choosing the steps (107 atoms): 2,027 s on 16 vCPUs (AMD EPYC).", "rev-vdW-DF2 relaxation of a slab in our DFT code (87 atoms): 33 s on 16 vCPUs (AMD EPYC).", "rev-vdW-DF2 single point on a slab in our DFT code, with a search for lower electronic states, 3 runs (87 to 107 atoms): 16 to 241 s each on 16 vCPUs (AMD EPYC).", "r²SCAN+rVV10 single point on a slab in our DFT code, with a search for lower electronic states, 2 runs (87 to 107 atoms): 89 to 476 s each on 16 vCPUs (AMD EPYC, Intel Xeon).", "optB88-vdW single point on a slab in our DFT code, with a search for lower electronic states, 2 runs (87 to 107 atoms): 48 to 56 s each on 16 vCPUs (AMD EPYC).", "RPBE single point on a slab in our DFT code, with a search for lower electronic states, 2 runs (87 to 107 atoms): 24 to 76 s each on 16 vCPUs (AMD EPYC, Intel Xeon).", "searches for saddles and their ends with a learned potential, and not DFT (107 atoms): 18 s on one shared H100.", "rev-vdW-DF2 force constants of an adsorbate by finite differences in our DFT code, 4 runs (107 atoms): 456 to 2,172 s each on 16 vCPUs (AMD EPYC, Intel Xeon)."]}